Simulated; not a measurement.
{"formula": "Ba4RhS", "space_group": "C2/m", "property": "electric field gradients and quadrupole couplings", "method": {"name": "r²SCAN+rVV10", "program": "dft", "known_error": "In our tests on 74 crystals, 83 quadrupole couplings of various elements lay typically 10% from the measured ones, and within 25% four times in five, though small ones can be far off."}, "notes": ["The gradients are for atoms at rest. Vzz is the tensor's principal value of largest size. A coupling is the size of eQVzz/h, for the isotope's tabulated quadrupole moment Q (Stone, IAEA, INDC(NDS)-0833, 2021). A site's number counts its element's sites in the structure's order."], "caution": "Some of these results are doubtful; see the notes after them.", "structure": {"cell": {"a": 15.448, "b": 4.495, "c": 7.884, "beta": 100.98}, "sites": [["Ba", "4i", 0.1088, 0, 0.3555], ["Ba", "4i", 0.3879, 0, 0.1251], ["Rh", "2a", 0, 0, 0], ["S", "2d", 0, 0.5, 0.5]], "relaxed_in": "r²SCAN+rVV10", "starting_structure": "a calculated one from the Alexandria database"}, "values": {"sites": {"Ba1": {"Vzz_1e21_V_per_m2": 5.93, "asymmetry": 0.96, "isotope": "137Ba", "quadrupole_coupling_size_MHz": 33.9, "highest_NQR_line_MHz": 19.3}, "Ba2": {"Vzz_1e21_V_per_m2": -5.23, "asymmetry": 0.17, "isotope": "137Ba", "quadrupole_coupling_size_MHz": 29.9, "highest_NQR_line_MHz": 15.0}, "Rh": {"Vzz_1e21_V_per_m2": 5.47, "asymmetry": 0.24}, "S": {"Vzz_1e21_V_per_m2": -1.23, "asymmetry": 0.05, "Vzz_axis": "towards a neighbouring Ba", "isotope": "33S", "quadrupole_coupling_size_MHz": 2.06, "highest_NQR_line_MHz": 1.03}}}, "ground_state": {"method": "r²SCAN+rVV10", "program": "dft", "energy_above_hull_meV_per_atom": 65, "magnetic_order": "none"}, "notes_on_the_results": {"notes": ["By Löwdin's projections, S's p orbital along the axis of Vzz holds 1.62 electrons, and the two across it 1.60 each on average. These counts move charge from anions to cations, so they compare only between sites with like neighbours, and to about 0.03 electron. In our tests an imbalance of under 0.2 electron followed the gradient poorly.", "At Ba1, Ba2 and Rh, a coarser mesh of k-points may change the gradient by up to a quarter, or by 0.04 × 10²¹ V/m² where it is small.", "Where the asymmetry is near 1, Vzz's sign and axis say little."]}, "run_times": {"this_property": ["r²SCAN+rVV10 single point with electric field gradients, 2 runs (6 atoms): 19 s (768 k-points) and 33 s (1,728 k-points) on 16 vCPUs (AMD EPYC).", "r²SCAN+rVV10 single point (6 atoms, 384 k-points): 16 s on 16 vCPUs (AMD EPYC).", "Together these used 18 vCPU-minutes."]}}